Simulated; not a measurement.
{"formula": "ZnRuO4", "space_group": "P2/c", "property": "effective masses", "method": {"name": "r²SCAN without spin–orbit coupling or phonons, as the bare bands' conductivity masses, averaged over each edge's carriers at 300 K", "program": "The DFT code and BoltzTraP2 26.3.1", "known_error": "Our tests don't cover masses that fail their checks, or that are from a gap under 0.1 eV."}, "notes": ["The remaining notes are on the crystal's structure and ground state.", "r²SCAN can choose the wrong magnetic order, or give one to a crystal that really has none."], "caution": "Some of these results are doubtful; see the notes after them.", "structure": {"cell": {"a": 4.575, "b": 5.546, "c": 5.027, "beta": 92.31}, "sites": [["Zn", "2e", 0, 0.1709, 0.25], ["Ru", "2f", 0.5, 0.6625, 0.25], ["O", "4g", 0.2374, 0.1314, 0.6033], ["O", "4g", 0.2838, 0.3869, 0.0706]], "relaxed_in": "r²SCAN", "starting_structure": "a calculated one from the Open Quantum Materials Database"}, "values": {"electron_mass_mₑ": null, "hole_mass_mₑ": null}, "ground_state": {"method": "r²SCAN", "program": "dft", "energy_above_hull_meV_per_atom": 45, "magnetic_order": "antiferromagnetic"}, "notes_on_the_results": {"notes": ["Carrier masses, by BoltzTraP2 on the DFT code's bands in r²SCAN without spin–orbit coupling, whose gap is 0.08 eV. They are averaged over the carriers in all of a band edge's valleys at 300 K, with one relaxation time, and over magnetic domains. The figures in these notes are only a guide, and aren't given as values.", "Electrons: 1.88 mₑ at 3° from a, 9.42 at 3° from the normal to the ab plane and 10.2 along b, with a harmonic mean of 4.08. Their density-of-states mass, with all bands and valleys, is 5.51 mₑ. At the edge's own wavevector, the next band of its spin lies 0.30 eV higher. Among the states within 0.1 eV of the edge, that vertical distance falls to about 0.05 eV.", "Holes: 1.03 mₑ at 23° from the normal to the bc plane, 1.69 along b and 1.81 at 23° from c, with a harmonic mean of 1.42. Their density-of-states mass, with all bands and valleys, is 2.46 mₑ. At the edge's own wavevector, the next band of its spin lies 0.19 eV lower. Among the states within 0.1 eV of the edge, that vertical distance falls to about 0.03 eV.", "The magnetic cell is twice as large as the crystal's primitive cell. That folds the bands, so the next band can be the same one, brought from another wavevector.", "With a gap under 0.1 eV the masses are unsure, since a slight error in the levels could close it, or change a light mass greatly.", "The remaining notes are on the crystal's structure and ground state.", "In its magnetic order, a distortion strains the crystal by up to 0.2% and shifts atoms by up to 0.01 Å, which is averaged out in the structure that is given.", "Without a U, the gap in r²SCAN of a compound with moments on an open d shell can be several times too narrow.", "The ground state leaves out spin–orbit coupling, which is strong on Ru, and can change or remove the moments, and with them the order and any gap."]}, "run_times": {"this_property": ["r²SCAN single point with band energies, 6 runs (24 atoms, 192 k-points, spin-polarised): from 16 s (bands at 2 k-points) to 65 s (bands at 320 k-points) on 16 vCPUs (AMD EPYC), summing to 4.6 min.", "BoltzTraP2, band interpolation and Boltzmann transport (24 atoms, 14 bands, 611 irreducible k-points): 11 s on 4 vCPUs (Intel Xeon).", "Together these used 75 vCPU-minutes."]}}